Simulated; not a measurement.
{"formula": "ZrSnO4", "space_group": "Cmmm", "property": "band gap", "method": {"name": "HSE06, without phonons or spin–orbit coupling, but for the values that name the coupling", "program": "dft", "known_error": "In our tests on 31 oxides and halides of Zn, Cd, Ga, In, Ge, Sn or Sb, HSE06's gap was nearly always narrower than the measured one, by 0.55 eV on average."}, "notes": ["The change that spin–orbit coupling makes to the gap is from HSE06 made self-consistent with it."], "caution": "The crystal's structure or ground state is in some doubt; see the notes after the results.", "structure": {"cell": {"a": 6.798, "b": 6.866, "c": 3.218}, "sites": [["Zr", "2a", 0, 0, 0], ["Sn", "2c", 0.5, 0, 0.5], ["O", "4h", 0.1965, 0, 0.5], ["O", "4i", 0, 0.3075, 0]], "relaxed_in": "r²SCAN", "starting_structure": "a calculated one from the Alexandria database"}, "values": {"band_gap_eV": 3.9, "gap_type": "direct", "valence_top_at": "Γ", "conduction_bottom_at": "Γ", "least_direct_gap_eV": 3.9, "band_gap_with_spin_orbit_eV": 3.9, "least_direct_gap_with_spin_orbit_eV": 3.9}, "ground_state": {"method": "r²SCAN", "program": "dft", "energy_above_hull_meV_per_atom": 41, "band_gap_eV": 2.84, "band_gap_with_spin_orbit_eV": 2.84, "magnetic_order": "none"}, "notes_on_the_results": {"notes": ["The remaining notes are on the crystal's structure and ground state.", "Learned potentials relaxed some other structures of this formula and put them higher, and DFT didn't calculate them, so one may still be lower."]}, "run_times": {"this_property": ["HSE06 single point, 2 runs (6 atoms): 8 s (128 k-points) and 8 s (54 k-points) on 16 vCPUs (AMD EPYC).", "HSE06+SOC single point (6 atoms, 54 k-points): 31 s on 16 vCPUs (Intel Xeon).", "Together these used 13 vCPU-minutes."]}}